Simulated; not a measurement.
{"formula": "BiMg30NiO32", "space_group": "Pmmm", "property": "band gap", "method": {"name": "HSE06, without phonons or spin–orbit coupling, but for the values that name the coupling", "program": "dft", "known_error": "In our tests on 44 magnetic insulators of 3d metals, HSE06 missed the measured gap, mostly an edge of absorption, by 0.7 eV on average, and was usually too wide."}, "notes": ["Whether the gap is direct is left open, since the calculated cell is nearly 32 copies of a smaller one, whose bands it folds together.", "That is with the moments along c, and is only an estimate, since a magnet's band edges may be other states in the two methods.", "The remaining notes are on the crystal's structure and ground state.", "r²SCAN+U can choose the wrong magnetic order, or give one to a crystal that really has none.", "With a U, an order of the d orbitals can distort a crystal far more than it really does."], "caution": "The crystal's structure or ground state is in some doubt; see the notes after the results.", "values": {"band_gap_eV": 2.06, "gap_type": null, "least_direct_gap_eV": null, "band_gap_with_spin_orbit_eV": 1.6, "sizes_of_the_largest_moments_within_atomic_spheres_μB": {"Ni": 0.94}}, "structure": {"cell": {"a": 8.484, "b": 8.522, "c": 8.53}, "sites": [["Bi", "1a", 0, 0, 0], ["Mg", "1b", 0.5, 0, 0], ["Mg", "1c", 0, 0, 0.5], ["Mg", "1d", 0.5, 0, 0.5], ["Mg", "1e", 0, 0.5, 0], ["Mg", "1g", 0, 0.5, 0.5], ["Mg", "1h", 0.5, 0.5, 0.5], ["Mg", "4u", 0, 0.2585, 0.2568], ["Mg", "4v", 0.5, 0.2539, 0.2486], ["Mg", "4w", 0.2584, 0, 0.257], ["Mg", "4x", 0.2546, 0.5, 0.2494], ["Mg", "4y", 0.2614, 0.2601, 0], ["Mg", "4z", 0.252, 0.2519, 0.5], ["Ni", "1f", 0.5, 0.5, 0], ["O", "2i", 0.2656, 0, 0], ["O", "2j", 0.2511, 0, 0.5], ["O", "2k", 0.2451, 0.5, 0], ["O", "2l", 0.2474, 0.5, 0.5], ["O", "2m", 0, 0.2665, 0], ["O", "2n", 0, 0.2517, 0.5], ["O", "2o", 0.5, 0.2368, 0], ["O", "2p", 0.5, 0.2478, 0.5], ["O", "2q", 0, 0, 0.2671], ["O", "2r", 0, 0.5, 0.253], ["O", "2s", 0.5, 0, 0.2549], ["O", "2t", 0.5, 0.5, 0.2669], ["O", "8A", 0.2491, 0.2493, 0.2491]], "relaxed_in": "r²SCAN+U (U = 2.4 eV on Ni)", "starting_structure": "a calculated one from the Materials Project"}, "ground_state": {"method": "r²SCAN+U", "program": "dft", "energy_above_hull_meV_per_atom": 81, "band_gap_eV": 1.25, "band_gap_with_spin_orbit_eV": 0.78, "magnetic_order": "ferromagnetic", "kind_of_order_is_decided_in_this_method": false}, "notes_on_the_results": {"notes": ["The gap with spin–orbit coupling is HSE06's, less the 0.46 eV that the coupling takes from the gap in r²SCAN+U on this structure.", "The remaining notes are on the crystal's structure and ground state.", "The crystal's structure is within 0.1 Å of space group P4/mmm.", "The crystal's relaxation began in space group P4/mmm with 64 atoms in the primitive cell, and didn't keep that symmetry.", "The magnetic order is undecided, since the lowest states are too close to rank with confidence. The spins lie 8.5 Å or more apart and hardly couple, so they would be paramagnetic at all but the lowest temperatures.", "The ground state's band edges weren't searched for again with spin–orbit coupling, so its gap with that may be too wide."]}, "run_times": {"this_property": ["HSE06 single point with band energies (64 atoms, 8 k-points, bands at 5 k-points, spin-polarised): 87 s on 32 vCPUs (Intel Xeon)."]}}